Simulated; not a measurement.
{"formula": "GdNiSb2", "space_group": "P4/nmm", "property": "magnetic moments under pressure", "method": {"name": "r²SCAN, from cells of slightly less and more volume with the shape and atoms relaxed, at 0 K", "program": "dft", "known_error": "In our tests of r²SCAN on three strongly magnetic metals, the net moment's fall with pressure was within 12% of the measured one in two of them, but three times too small in YFe₂, and in 29 crystals whose d ln m/d ln V was 1 or more, another meta-GGA found no magnetic order in half, and typically differed by a factor of two in the rest."}, "notes": ["The values leave out spin–orbit coupling.", "The remaining notes are on the crystal's structure and ground state.", "r²SCAN can choose the wrong magnetic order in a metal."], "caution": "Some of these results are doubtful; see the notes after them.", "values": {"log_moment_slope_with_log_volume": 0.04, "hydrostatic_bulk_modulus_GPa": 76.6}, "structure": {"origin_choice": 2, "cell": {"a": 4.348, "c": 9.557}, "sites": [["Gd", "2c", 0.25, 0.25, 0.2396], ["Ni", "2a", 0.75, 0.25, 0], ["Sb", "2b", 0.75, 0.25, 0.5], ["Sb", "2c", 0.25, 0.25, 0.8646]], "relaxed_in": "r²SCAN", "starting_structure": "a calculated one from the Open Quantum Materials Database"}, "ground_state": {"method": "r²SCAN", "program": "dft", "energy_above_hull_meV_per_atom": 54, "magnetic_order": "antiferromagnetic"}, "notes_on_the_results": {"notes": ["With 2% less and more volume (steps of 0.02 in ln V), and the shape and atoms relaxed, in the same magnetic order, the pressure changes by +1.60 and −1.47 GPa, which is a bulk modulus of 76.6 GPa. Each 1% of volume changes a by 0.29% and c by 0.43%.", "The integral of the spin density's size, which is 1.85 μB per atom, changes by −0.08% when squeezed and by +0.08% when stretched, so d ln m/d ln V is 0.04.", "Its elastic constants didn't settle whether the structure is mechanically stable, and these results are for it with its symmetry kept."]}, "run_times": {"this_property": ["r²SCAN relaxation in a fixed cell, 5 runs (8 atoms, 486 k-points, spin-polarised): from 24 s (2 steps) to 41 s (3 steps) on 16 vCPUs (AMD EPYC), summing to 2.5 min."]}}